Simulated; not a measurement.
{"formula": "YSc3Rh", "space_group": "Pmmn", "property": "orbital make-up of the electronic states", "method": {"name": "r²SCAN, with Löwdin's projections of the states", "program": "our DFT code", "known_error": "In our tests on 61 crystals, our DFT code and VASP agreed within 0.05 eV on a centre and 1 point on a share nine times in ten, but another choice of orbitals often changes a share by 10 to 60% of itself, and typically moves a centre by 0.1 eV, or by 0.3 for an early metal's d and 0.7 for a metal's p."}, "notes": ["Our DFT code projects the states on free atoms' orbitals, made orthogonal by Löwdin's method, and our own script averages over energy, so counts and shares are approximate.", "A shell's centre is the mean energy of the middle 80% of its filled states, over all its element's atoms, and its marks are the means around their 10% and 90% points. Its count includes its share of the bonds, so a formally empty shell has one too.", "Energies are from the Fermi level, and states are counted down to −12 eV, or −17 for Y 4d and Sc 3d. A shell may have gaps between its marks, so its centre is a mean and needn't be a level. Weight in a distant band can pull a mark far out, and the centre too.", "Densities of states are of both spins, and are converged to about 5%, except beside narrow peaks and in dips. Those at the Fermi level are averaged over about 0.1 eV, so beside a steep edge they take in its tail.", "The rest of the states lies in shells that aren't named, such as most elements' outer s, or in no orbital, as between the atoms. Most metals' empty p shells aren't projected on, so their neighbours' counts and shares take in part of that weight.", "The d shells of Y and Sc are wide enough to take in part of the neighbours' states, so their weight in the filled states and at the Fermi level can be too high."], "values": {"filled_shells": {"Y 4d": {"electrons_per_atom": 2.3, "centre_eV": -1.23, "lower_mark_eV": -3.1, "upper_mark_eV": -0.2}, "Sc 3d": {"electrons_per_atom": 1.8, "centre_eV": -1.3, "lower_mark_eV": -3.1, "upper_mark_eV": -0.2}, "Rh 4d": {"electrons_per_atom": 8.4, "centre_eV": -2.86, "lower_mark_eV": -3.3, "upper_mark_eV": -2.1}}, "states_at_the_fermi_level_per_eV_per_atom": 0.98, "mean_states_per_eV_per_atom_in_ranges_from_the_fermi_level": {"−1.5 to 0 eV": 0.88, "−0.3 to 0 eV": 1.06, "0 to 0.3 eV": 1.15, "0 to 1.5 eV": 1.24}, "shares_at_the_fermi_level_percent": {"Sc 3d": 56, "Y 4d": 20, "Rh 4d": 5, "the rest": 19}, "states_at_the_fermi_level_per_eV_per_atom_of_its_element": {"Y 4d": 0.99, "Sc 3d": 0.91, "Rh 4d": 0.26}}, "structure": {"origin_choice": 2, "cell": {"a": 4.98, "b": 7.542, "c": 6.251}, "sites": [["Y", "2a", 0.25, 0.25, 0.2012], ["Sc", "2b", 0.25, 0.75, 0.0976], ["Sc", "4e", 0.25, 0.0517, 0.6804], ["Rh", "2b", 0.25, 0.75, 0.5086]], "relaxed_in": "r²SCAN", "starting_structure": "a calculated one from the Alexandria database"}, "ground_state": {"method": "r²SCAN", "program": "our DFT code", "energy_above_hull_meV_per_atom": 105, "magnetic_order": "none"}, "notes_on_the_results": {"notes": ["Within 1.5 eV of the Fermi level the density of states, per eV and atom and averaged over about 0.1 eV, is highest (2.18) at +1.40 eV. Within 1.5 eV of the Fermi level it is lowest (0.41) at the lower end of that range."]}, "run_times": {"this_property": ["Our DFT code, r²SCAN single point with density of states (10 atoms, 210 k-points, 1,287-point k-mesh for the density of states): 27 s on 16 vCPUs (AMD EPYC)."]}}